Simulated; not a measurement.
{"subject": "Segregation of Al to the coincidence interface of Rh(111) with Ti-terminated TiN(111)", "series": ["Guests at the coincidence interface of Rh(111) with Ti-terminated TiN(111), in which the guest changes", "Al at the interfaces of Rh (fcc), in which the other material or the faces that meet changes"], "method": "Plane-wave PAW r²SCAN, at a cutoff of 510 eV, with no spin–orbit coupling, zero-point energy or entropy. The periodic cell has 187 sites and one guest for every 1.00 nm² of the interface, 10.7 Å from its images. Its size is fixed, and its second interface, whose atoms are held, is 13.2 Å away across the Rh. The learned potential PET-MAD proposed forms at the interface from 27 starts. r²SCAN relaxed 7 of those forms, mostly the likeliest to be lowest. The perfect crystal, in a cell of 108 sites, was searched likewise. The starts had the guest both on sites and in holes, and an atom that it replaces goes to the perfect crystal. A guest beside a vacancy wasn't tried, and a large one may lie lower there. Nor was it tried on the sites of the TiN or inside that, where it may lie lower. Relaxations ran to 0.015 eV/Å, looser than the program's default, on 4 k-points with a Gaussian smearing of 0.25 eV. Each energy is a single point on 25 k-points, at a smearing of 0.15 eV, with a search for lower electronic states, extrapolated to no smearing. In those the program solves a few k-points and interpolates to the rest, which isn't its default, and the search's trials take a coarser mesh. The other cells' meshes are about as dense. The other methods are such single points on r²SCAN's lowest structures, scaled to their own volume of Rh: PBEsol (480 eV, lengths × 0.9943) and RPBE (480 eV, lengths × 1.0142). Neighbours are an element's atoms up to 1.25 times as far as its nearest. A segregation energy is a form's energy less that of the guest's lowest form in the perfect crystal, so a negative one means that the interface binds it. Whether the guest would dissolve or precipitate isn't tested.", "known_errors": "In our tests on 6 cases at interfaces, twice the area moved the lowest segregation energy by 0.04 eV on average (8% of the mean size, and at most 0.11 eV), and the change in the work of separation by 0.07 eV on average (8% of the mean size, and at most 0.18 eV). Harder searches on other potentials found a form over 0.05 eV lower, in the bulk or at the interface, in none of 20 random cases, and on the faces in 4 of 20. None of those tests had a compound wire or SiO2. ", "lab_check": "Too few measurements could be compared to pass or fail our segregation energies at interfaces. Against the only one, a loosely measured enthalpy at Al's interface with Al₂O₃, r²SCAN bound the guest too weakly, by 57% of the measured size.", "clean_interface": {"method": "r²SCAN", "surface_cells_of_wire_and_partner": [16, 13], "angle_between_their_shortest_lattice_vectors_deg": 13.9, "wire_strain_percent": 0, "partner_principal_strains_percent": [-0.4, -0.4], "wire_thickness_A": 13.2, "partner_thickness_A": 9.4, "wire_atoms_in_a_full_layer": 16, "wire_atoms_added_at_the_interface": 0, "wires_outer_layers": [{"atoms": 16, "spacing_from_the_partners_first_layer_A": 2.15}], "pairs_across_the_interface": {"Rh-N": {"shortest_A": 3.32}, "Rh-Ti": {"shortest_A": 2.34, "within_3.62_A": {"pairs_per_nm2": 54.0, "mean_A": 2.91}}}, "work_of_separation_J_m2": 5.56, "work_of_parting_one_layer_within_the_wire_J_m2": 3.4, "found_by": "learned potentials' searches over translations and the number of the wire's atoms, with the lowest forms relaxed in r²SCAN. The orientation and termination were chosen, and the interface was kept sharp."}, "in_the_perfect_crystal": [{"form": "in place of Rh", "r²SCAN": {"site_without_the_guest": {"neighbours": "12 Rh at a mean 2.69 Å", "Voronoi_volume_A3": 13.7}, "guest_to_neighbours_A": {"Rh": [2.68, 2.68, 2.68, 2.68, 2.68, 2.68, 2.68, 2.68, 2.68, 2.68, 2.68, 2.68]}, "guest_Voronoi_volume_A3": 13.6, "largest_move_of_the_host_A": 0.01, "guest_Bader_charge_e": 2.13, "guest_Hirshfeld_moment_muB": 0.0}, "PBEsol": {"guest_Hirshfeld_moment_muB": 0.0}, "RPBE": {"guest_Hirshfeld_moment_muB": 0.0}}], "at_the_interface": [{"form": "in place of Rh, 3.3 Å from the plane", "such_places_per_nm2": 3.0, "r²SCAN": {"site_without_the_guest": {"neighbours": "12 Rh at a mean 2.70 Å", "Voronoi_volume_A3": 13.9}, "guest_to_neighbours_A": {"Rh": [2.65, 2.67, 2.67, 2.67, 2.68, 2.69, 2.69, 2.7, 2.7, 2.71, 2.75, 2.78]}, "guest_Voronoi_volume_A3": 13.9, "largest_move_of_the_host_A": 0.02, "guest_Bader_charge_e": 2.04, "guest_Hirshfeld_moment_muB": 0.0, "segregation_energy_eV": 0.02}, "PBEsol": {"guest_Hirshfeld_moment_muB": 0.0}, "RPBE": {"guest_Hirshfeld_moment_muB": 0.0}}, {"form": "in place of Rh, 3.3 Å from the plane", "such_places_per_nm2": 3.0, "r²SCAN": {"site_without_the_guest": {"neighbours": "12 Rh at a mean 2.71 Å", "Voronoi_volume_A3": 14.0}, "guest_to_neighbours_A": {"Rh": [2.64, 2.66, 2.67, 2.69, 2.69, 2.69, 2.71, 2.71, 2.73, 2.73, 2.75, 2.77]}, "guest_Voronoi_volume_A3": 14.0, "largest_move_of_the_host_A": 0.03, "guest_Bader_charge_e": 2.02, "guest_Hirshfeld_moment_muB": 0.0, "segregation_energy_eV": 0.04}}, {"form": "in place of Rh, 3.4 Å from the plane", "such_places_per_nm2": 3.0, "r²SCAN": {"site_without_the_guest": {"neighbours": "12 Rh at a mean 2.70 Å", "Voronoi_volume_A3": 13.9}, "guest_to_neighbours_A": {"Rh": [2.62, 2.63, 2.63, 2.68, 2.68, 2.69, 2.69, 2.7, 2.72, 2.74, 2.74, 2.82]}, "guest_Voronoi_volume_A3": 13.8, "largest_move_of_the_host_A": 0.06, "guest_Bader_charge_e": 2.04, "guest_Hirshfeld_moment_muB": 0.0, "segregation_energy_eV": 0.07}}, {"form": "in place of Rh, 3.3 Å from the plane", "such_places_per_nm2": 3.0, "r²SCAN": {"site_without_the_guest": {"neighbours": "12 Rh at a mean 2.71 Å", "Voronoi_volume_A3": 14.0}, "guest_to_neighbours_A": {"Rh": [2.65, 2.68, 2.68, 2.68, 2.7, 2.7, 2.72, 2.72, 2.72, 2.73, 2.73, 2.77]}, "guest_Voronoi_volume_A3": 14.0, "largest_move_of_the_host_A": 0.04, "guest_Bader_charge_e": 2.01, "guest_Hirshfeld_moment_muB": 0.0, "segregation_energy_eV": 0.07}}, {"form": "in place of Rh, 3.3 Å from the plane", "such_places_per_nm2": 3.0, "r²SCAN": {"site_without_the_guest": {"neighbours": "12 Rh at a mean 2.70 Å", "Voronoi_volume_A3": 13.9}, "guest_to_neighbours_A": {"Rh": [2.65, 2.67, 2.68, 2.68, 2.68, 2.68, 2.69, 2.7, 2.7, 2.71, 2.72, 2.76]}, "guest_Voronoi_volume_A3": 13.8, "largest_move_of_the_host_A": 0.04, "guest_Bader_charge_e": 2.05, "guest_Hirshfeld_moment_muB": 0.0, "segregation_energy_eV": 0.1}}, {"form": "in place of Rh, 3.4 Å from the plane (the tightest site)", "such_places_per_nm2": 1.0, "r²SCAN": {"site_without_the_guest": {"neighbours": "12 Rh at a mean 2.68 Å", "Voronoi_volume_A3": 13.7}, "guest_to_neighbours_A": {"Rh": [2.62, 2.62, 2.62, 2.67, 2.67, 2.67, 2.69, 2.69, 2.69, 2.73, 2.73, 2.73]}, "guest_Voronoi_volume_A3": 13.5, "largest_move_of_the_host_A": 0.03, "guest_Bader_charge_e": 2.08, "guest_Hirshfeld_moment_muB": 0.0, "segregation_energy_eV": 0.12}}, {"form": "in place of Rh, 1.1 Å from the plane (the roomiest site)", "such_places_per_nm2": 3.0, "r²SCAN": {"site_without_the_guest": {"neighbours": "2 Ti at a mean 2.62 Å, 9 Rh at a mean 2.71 Å and 2 N at a mean 3.71 Å", "Voronoi_volume_A3": 14.2}, "guest_to_neighbours_A": {"Rh": [2.5, 2.58, 2.58, 2.59, 2.63, 2.68, 2.69, 2.73, 2.86], "Ti": [2.76, 3.0, 3.37]}, "guest_Voronoi_volume_A3": 14.2, "largest_move_of_the_host_A": 0.11, "guest_Bader_charge_e": 1.73, "guest_Hirshfeld_moment_muB": 0.0, "segregation_energy_eV": 0.79}}], "lowest_form": {"segregation_energy_eV": {"r²SCAN": 0.02, "PBEsol": -0.03, "RPBE": 0.0}, "agreement": "In r²SCAN, PBEsol and RPBE the value is within 0.05 eV of zero."}, "cohesion": {"method": "The cell is parted between its two materials by 13 Å of vacuum, with a dipole correction, and relaxed. The change in the work of separation is the guest's energy on the faces less that in its lowest form at the interface (Rice and Wang's measure), so a positive one strengthens it and a negative one embrittles it. This is ideal brittle parting, with no plasticity, and it matters only as far as the guest gathers there. r²SCAN relaxed 4 of the potential's forms on the faces. The two materials stay joined at the cell's second interface.", "lab_check": "This sort missed its lab check, of the sign of a guest's effect on adhesion. With the guest in the lowest form that counted on either face, r²SCAN (in some cases r²SCAN+rVV10) had the right sign in 12 of 13 cases where it lowers a measured adhesion, and in 6 of 11 where it raises one (3 of 11 before we found values on oxides' faces unsound, and stopped counting them). With the guest kept on the wire's face those were 9 of 13 and 9 of 11. Most of the measurements are loose, and a bare face can be far more reactive than a real one.", "doubts": ["Some of these results are doubtful; see the notes after them."], "with_the_guest_on_the_face_of_the_wire": {"form": "in place of Rh, in the outermost plane of the face of Rh", "r²SCAN": {"site_without_the_guest": {"neighbours": "9 Rh at a mean 2.68 Å"}, "guest_to_neighbours_A": {"Rh": [2.66, 2.66, 2.66, 2.69, 2.69, 2.69, 2.69, 2.69, 2.7]}, "largest_move_of_the_host_A": 0.02, "guest_Bader_charge_e": 1.73, "guest_Hirshfeld_moment_muB": 0.01, "change_in_work_function_eV": -0.04, "segregation_energy_eV": -0.31}, "PBEsol": {"guest_Hirshfeld_moment_muB": 0.0}, "RPBE": {"guest_Hirshfeld_moment_muB": 0.0}, "change_in_work_of_separation_eV_per_guest": {"r²SCAN": -0.33, "PBEsol": -0.36, "RPBE": -0.21}}, "with_the_guest_on_the_face_of_the_other_material": {"form": "added, 2.0 Å beyond the outermost plane of the face of TiN", "r²SCAN": {"guest_to_neighbours_A": {"Ti": [2.68, 2.68, 2.69], "N": [3.63, 3.63, 3.63]}, "largest_move_of_the_host_A": 0.03, "guest_Bader_charge_e": -0.62, "guest_Hirshfeld_moment_muB": 0.17, "change_in_work_function_eV": -0.12}, "PBEsol": {"guest_Hirshfeld_moment_muB": 0.04}, "RPBE": {"guest_Hirshfeld_moment_muB": 0.08}}, "notes_on_the_results": {"doubts": ["In r²SCAN, PBEsol and RPBE, on the faces, the cell without the guest is magnetic, and the guest can change its moments.", "The clean Rh parts more easily within itself, so this isn't where the joint would break, and its own atoms may also gain by staying on the other face."]}}, "structure": {"about": "The lowest form at the interface, relaxed in r²SCAN, in Å, from the guest outwards. The interface is normal to z.", "cell": [[10.749, 0.0, 0.0], [-5.375, 9.309, 0.0], [5.375, -3.103, 22.64]], "atoms": "Al 0.00 0.00 0.00; Rh 2.65 0.01 -0.01; Rh 1.29 2.33 -0.03; Rh -1.33 -2.31 -0.05; Rh 1.31 0.77 -2.20; Rh -1.38 2.30 -0.03; Rh -1.28 -0.78 2.23; Rh -2.69 -0.01 -0.02; Rh 1.36 -2.33 -0.05; Rh -0.02 -1.54 -2.22; Rh -1.37 0.76 -2.21; Rh -0.02 1.55 2.28; Rh 1.40 -0.81 2.26; Rh 0.06 -3.13 2.12; Rh 2.67 -1.55 -2.22; Rh -0.04 3.09 -2.21; Rh 2.62 1.62 2.25; Rh -2.71 -1.55 -2.21; Rh -2.76 1.49 2.24; Ti 0.35 -0.10 4.37; Rh 3.95 2.34 -0.04; Rh -2.66 -3.01 2.23; Rh -0.04 4.63 -0.01; Rh 3.99 0.77 -2.22; Rh 2.64 3.10 -2.23; Rh 4.01 -2.35 -0.01; Rh -1.41 3.81 2.25; Rh -4.07 2.28 -0.05; Rh 1.32 -0.78 -4.41; Rh -2.72 3.08 -2.23; Rh 1.32 -3.89 -2.23; Rh -1.37 -3.87 -2.23; Rh -0.03 1.54 -4.41; Rh -1.37 -0.77 -4.41; Rh 4.01 -0.82 2.28; Rh -4.06 0.76 -2.22; Rh 1.30 3.95 2.26; Rh -4.09 -0.76 2.29; Rh 2.72 -3.20 2.23; Ti -1.65 2.04 4.39; Ti -2.54 -0.83 4.36; Ti 1.21 2.70 4.38; Ti -0.53 -2.96 4.38; Rh 5.33 0.00 -0.01; Rh -2.72 4.60 -0.04; Rh 2.65 1.55 -4.42; Rh -0.02 -3.11 -4.41; Rh -2.73 1.55 -4.42; Ti 2.43 -2.23 4.37; Ti 3.29 0.55 4.37; N -0.87 -1.31 5.56; N -0.03 1.55 5.59; N 2.03 -0.58 5.57; Rh 5.35 -1.55 -2.21; Rh -4.12 3.81 2.12; Rh 4.00 -0.79 -4.41; Rh 4.00 -3.89 -2.21; Rh -1.36 3.86 -4.41; Rh 1.31 3.87 -4.41; Rh 2.67 -3.12 -4.40; Rh -2.71 -3.09 -4.40; Rh -4.06 -0.77 -4.41; Rh -5.51 1.54 2.23; N -2.90 0.83 5.57; Ti -4.53 1.30 4.37; N 1.18 -3.44 5.52; Rh 5.38 -3.09 2.27; Rh -0.01 -0.01 -6.61; Rh -5.41 3.09 -2.22; N 2.87 2.24 5.56; Ti 4.12 3.36 4.37; Ti -1.26 0.34 6.76; Ti 1.70 -5.08 4.37; N -2.08 3.71 5.56; Ti 0.79 -1.79 6.75; Ti 1.63 1.08 6.76; Ti 5.35 -1.56 4.39; Rh 6.70 -2.32 -0.01; Rh -1.36 -2.29 -6.58; Rh -4.06 3.86 -4.40; Rh 1.36 -2.36 -6.58; Rh 2.67 -0.03 -6.61; Rh -5.40 4.66 -0.08; Rh 1.31 2.34 -6.62; Rh -1.38 2.31 -6.62; N -1.69 -4.22 5.52; Rh -5.42 1.54 -4.40; Rh -2.74 0.00 -6.61; N 4.09 -2.73 5.55; N 4.96 0.12 5.55; Ti -0.45 3.21 6.77; Ti -2.11 -2.52 6.75; Rh 5.35 -3.11 -4.41; Ti 4.55 -4.40 4.37; Ti 3.69 -1.07 6.77; Ti -3.33 2.50 6.75; N -4.95 2.99 5.52; N 0.39 -0.12 8.02; Rh 6.68 -3.88 -2.21; Rh 4.03 -2.35 -6.60; Rh -4.06 -2.31 -6.60; Rh -4.10 2.30 -6.58; Rh -0.01 4.66 -6.61; Rh -6.76 3.96 2.12; Ti -0.03 -4.66 6.72; Ti 2.86 -3.93 6.75; Ti 4.53 1.78 6.75; N -2.50 -0.85 8.01; N -1.68 2.02 8.02; Rh -2.69 4.62 -6.58; Rh -5.43 -0.02 -6.60; N -0.44 -2.99 7.99; N 1.21 2.74 8.02; N 2.45 -2.26 8.00; N 3.29 0.60 8.01; Rh -6.76 3.88 -4.40; Rh 0.08 -1.56 -8.86; Rh -1.34 0.75 -8.91; Rh 1.31 0.81 -8.91; N 6.99 -2.06 5.55; Rh 8.01 -4.63 -0.05; N -4.56 1.31 8.00; Ti 7.39 -3.74 4.37; Rh -2.66 -1.50 -8.87; Ti -0.85 -1.33 9.26; Rh 2.69 -1.63 -8.87; Ti -0.03 1.55 9.29; Rh -0.06 3.08 -8.91; Ti 5.75 -3.23 6.77; Ti 6.60 -0.37 6.77; Ti 2.05 -0.59 9.26; N 4.11 3.45 7.99; N 1.62 -5.14 7.99; N 6.16 -4.92 5.57; Rh -5.40 4.65 -6.54; Rh -6.79 2.31 -6.58; Ti -2.92 0.82 9.26; N 5.35 -1.56 8.01; Rh -2.77 3.00 -8.86; Rh -4.14 0.78 -8.87; Ti 1.21 -3.46 9.25; Ti 2.87 2.27 9.26; N 4.51 -4.42 8.01; Rh -1.35 5.35 -8.87; Ti 4.10 -2.74 9.25; Ti 4.95 0.12 9.25; Rh -5.40 -1.56 -8.90; N -1.24 0.32 10.50; N 0.82 -1.81 10.45; N 1.63 1.11 10.50; Rh -5.49 3.12 -8.74; Ti -4.98 2.98 9.25; N -2.08 -2.53 10.44; N -0.48 3.20 10.50; Rh -4.04 5.34 -8.74; Ti -0.90 -1.32 -11.00; Ti -0.03 1.54 -11.02; N 3.70 -1.06 10.47; Ti 2.03 -0.57 -10.99; Rh -6.82 0.79 -8.87; N -3.35 2.49 10.45; Ti 3.27 -5.62 9.27; Ti -2.89 0.82 -10.99; N -0.03 -4.66 10.42; Rh -8.09 4.70 -6.58; N 2.84 -3.94 10.44; N 7.41 -3.72 8.00; N 4.53 1.81 10.44; Ti 7.82 -5.39 6.75; Ti 7.00 -2.05 9.24; Ti -2.07 3.73 -11.00; Ti -3.79 -2.05 -11.00; Ti 0.77 4.38 -10.99; Ti 4.11 -2.71 -11.00; Ti 6.16 -4.90 9.26; Rh -6.68 5.49 -8.74; N 5.74 -3.23 10.47; N 6.60 -0.38 10.47; Ti -4.90 2.94 -11.00; Ti -5.78 0.09 -11.00; Rh -8.14 3.19 -8.86; Ti -4.18 5.94 -11.00; Ti 9.07 -4.19 9.25; Ti -7.86 2.22 -11.00; Rh -9.38 5.49 -8.87; Ti -7.13 5.07 -11.00; N 7.83 -5.36 10.45"}, "run_times": ["relaxations with the learned potential PET-MAD, which propose the guest's sites, 3 runs (108 to 187 atoms): 85 to 224 s each on 16 vCPUs (AMD EPYC, Intel Xeon).", "r²SCAN relaxation, 3 runs (108 to 109 atoms): 135 to 256 s each on 8 vCPUs (AMD EPYC).", "r²SCAN single point, with a search for lower electronic states, in the DFT code, 12 runs (108 to 187 atoms): 35 to 129 s each on one H200.", "r²SCAN single point, with a search for lower electronic states, in the DFT code (108 atoms): 406 s on 16 vCPUs (Intel Xeon).", "PBEsol stresses of the perfect crystal, for its lattice, in the DFT code (1 atoms): 6 s on 16 vCPUs (AMD EPYC).", "PBEsol single point, with a search for lower electronic states, in the DFT code, 2 runs (108 to 187 atoms): 180 to 1,258 s each on 16 vCPUs (AMD EPYC).", "PBEsol single point, with a search for lower electronic states, in the DFT code, 2 runs (108 to 188 atoms): 25 to 121 s each on one H100.", "RPBE stresses of the perfect crystal, for its lattice, in the DFT code (1 atoms): 5 s on 16 vCPUs (AMD EPYC).", "RPBE single point, with a search for lower electronic states, in the DFT code, 2 runs (108 to 187 atoms): 289 to 1,102 s each on 16 vCPUs (AMD EPYC).", "RPBE single point, with a search for lower electronic states, in the DFT code, 4 runs (108 to 187 atoms): 24 to 74 s each on one H200.", "r²SCAN relaxation, 5 runs (187 atoms): 13 to 48 s each on one H200.", "r²SCAN relaxation, 7 runs (187 atoms): 205 to 506 s each on 16 vCPUs (AMD EPYC, Intel Xeon).", "PBEsol single point, with a search for lower electronic states, in the DFT code, 4 runs (187 atoms): 68 to 79 s each on one H200.", "r²SCAN relaxation (187 atoms): 62 s on one H100.", "r²SCAN relaxation, in which at least one calculation stopped for want of memory, 5 runs: 637 to 1,610 s each on 16 vCPUs (AMD EPYC, AMD EPYC 9755, Intel Xeon).", "r²SCAN relaxation, 2 runs (188 atoms): 1,334 to 1,790 s each on 32 vCPUs (AMD EPYC).", "r²SCAN single point, with a search for lower electronic states, in the DFT code (188 atoms): 3,521 s on 32 vCPUs (AMD EPYC).", "RPBE single point, with a search for lower electronic states, in the DFT code (187 atoms): 60 s on one H100.", "RPBE single point, with a search for lower electronic states, in the DFT code (188 atoms): 2,901 s on 32 vCPUs (AMD EPYC)."]}